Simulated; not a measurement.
{"formula": "GaSiAsS", "space_group": "P3m1", "property": "infrared spectrum", "method": {"name": "r²SCAN+rVV10, from the harmonic vibrations at Γ and the Born charges, with the response to a field in r²SCAN", "program": "dft", "known_error": "In our tests of r²SCAN on 200 measured infrared and Raman lines of 41 crystals, half of the frequencies were within 1.6% and nine in ten within 7%, soft ones worst, but no intensity was compared with a measurement."}, "notes": ["By symmetry, the optical modes are 3A1 + 3E, seen in both Raman and infrared spectra.", "Only a few kinds of bond are examined in naming a mode's motion, so it may also stretch others.", "The lines are at their harmonic, transverse frequencies. Stability away from Γ wasn't calculated. Intensities are areas, averaged over directions and for a mole of the formula as it's written. A relative one has the largest as 100. Brackets give the direction of the field that is absorbed. Only the main shares of the kinetic energy are given.", "The remaining notes are on the crystal's structure and ground state.", "The gap in r²SCAN+rVV10 is typically 20 to 30% too narrow, by our tests."], "structure": {"cell": {"a": 3.645, "c": 7.796}, "sites": [["Ga", "1a", 0, 0, 0], ["Si", "1a", 0, 0, 0.306], ["As", "1b", "1/3", "2/3", 0.4453], ["S", "1c", "2/3", "1/3", 0.8679]], "relaxed_in": "r²SCAN+rVV10", "starting_structure": "a calculated one from the Alexandria database"}, "values": {"infrared_active_lines": 6, "strongest_line_cm-1": 285, "its_intensity_km_per_mol": 507, "total_intensity_km_per_mol": 741, "highest_polar_longitudinal_frequency_cm-1": 459, "lines": [{"frequency_cm-1": 76, "symmetry": "E (⊥ c)", "relative_intensity": 0, "raman_active": true, "kinetic_energy": "As 38%, Ga 37%"}, {"frequency_cm-1": 171, "symmetry": "A1 (∥ c)", "relative_intensity": 0, "raman_active": true, "kinetic_energy": "As 50%, S 25%, Ga 23%"}, {"frequency_cm-1": 285, "symmetry": "E (⊥ c)", "relative_intensity": 100, "raman_active": true, "kinetic_energy": "S 70%, Ga 29%", "motion": "stretches Ga–S"}, {"frequency_cm-1": 319, "symmetry": "A1 (∥ c)", "relative_intensity": 10, "raman_active": true, "kinetic_energy": "S 59%, Ga 34%", "motion": "stretches Ga–S"}, {"frequency_cm-1": 388, "symmetry": "E (⊥ c)", "relative_intensity": 35, "raman_active": true, "kinetic_energy": "Si 74%, As 26%", "motion": "stretches Si–As"}, {"frequency_cm-1": 459, "symmetry": "A1 (∥ c)", "relative_intensity": 0, "raman_active": true, "kinetic_energy": "Si 81%", "motion": "stretches Si–As"}]}, "ground_state": {"method": "r²SCAN+rVV10", "program": "dft", "energy_above_hull_meV_per_atom": 82, "magnetic_order": "none"}, "notes_on_the_results": {"notes": ["The Born charges, as means over directions and each element's atoms, are 2.00 for Ga, 0.90 for Si, −0.90 for As and −1.99 for S. A line's dipole needn't follow from the mean Born charges, since their principal values run from 1.17 to 2.41 for Ga, from 0.12 to 1.29 for Si, from −1.24 to −0.24 for As and from −2.46 to −1.05 for S."]}, "run_times": {"this_property": ["r²SCAN+rVV10 finite-difference Γ-point phonons with their ground state (4 atoms, 243 k-points): 23 s on 16 vCPUs (Intel Xeon).", "r²SCAN DFPT permittivity and Born charges with their ground state (4 atoms, 243 k-points, further k-points of its own for the field's response): 64 s on 4 vCPUs (Intel Xeon).", "Together these used 10 vCPU-minutes."]}}